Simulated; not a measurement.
{"series": "the vacancy at site 129 in a stack of amorphous HfO₂ on monolayer MoS₂, and in stacks of the same bonding, by the sheet's metal", "what_changes": "the sheet's metal", "about": "These values are gathered from the members' own records, and the series may have further members that aren't given here. A pair of members is compared in the methods that have both. The methods disagree on it if two put it in opposite orders, each by more than any stated margin, and it's otherwise too close to tell if one is within that margin. Signs are counted likewise. A percentage is null where the mean size is within the margin. Agreement between methods doesn't show that they're right.", "quantities": [{"quantity": "the level +2/+1, in eV over the valence edge that each member names", "methods_and_checks": ["Plane-wave PAW DFT, with waves that fade out about a cutoff of 510 eV and end at 561, the one k-point (¼, ¼, ¼) and 0.01 eV of Gaussian smearing. The meta-GGA r²SCAN and the screened hybrid HSE06 each relaxed all the atoms, at a fixed lattice. In this stack r²SCAN has rVV10 and HSE06 has D3(BJ), and the others have no dispersion. In the model that corrects for periodic images, the sheet has its bulk crystal's permittivities over one layer's spacing, and a further 0.6 Å of vacuum, with smoothed edges, parts it from the insulator on each side. That width was fitted to the far atoms' potentials in 58 charged states of such stacks with glasses, and in five with h-BN. Each cell is a periodic stack of 200 to 350 atoms or so, and a charge's images are corrected for in a model of layered dielectrics. Each charge has the lowest form that a search found near that site with the charge kept at the defect. Where a level lies outside the stack's gap, one of its charges is only metastable, and may lie several eV over a form that gives its carrier to the bands. A layer's band edges are calculated apart, in the same functional on a k-mesh, and lined up by the potential at its inner atoms. They are the bulk material's, and lack a thin layer's confinement, though a monolayer's are those of the lone sheet. A crystal's have r²SCAN's shift from spin–orbit coupling, which nothing else has, and a glass's lie in the tails of its bands. Against 10 measured levels of dangling bonds at Si and SiC under SiO₂, HSE06 was 0.58 eV off on average (28% of the gap). That failed our check, as it did no better between like cases than predicting no change. On Si its +1/0 levels were on average 0.31 eV too low (28%), and its 0/−1 levels 0.13 eV too high (12%). On SiC those of a C adatom over a second-layer C, which may not be the measured centre, were 2.01 eV too high (62%). Against 46 measured levels of main-group defects in bulk crystals, placed in the middle of such stacks' channels, HSE06 gave a value for 43, and was 0.13 eV off on average (7% of the gap). That missed our marks, but beat predicting no change between like cases. Against 24 measured levels of transition metals placed likewise, HSE06 was 0.18 eV off on average (13% of the gap). That passed our check. Against 9 measured levels in insulators, which are less surely assigned, HSE06 gave a value for 7, and was 0.54 eV off on average (8% of the insulator's calculated gap), mostly too low. That missed our marks, but beat predicting no change between like cases. Against 36 measured valence offsets at insulators, HSE06 was 0.73 eV off on average (36% of their size), mostly too low. That missed our marks, but beat predicting no change between like cases. HSE06's isotropic hyperfine couplings were a median of 22% from 9 measured ones. That missed our marks, but beat predicting no change between like cases. No vacancy was annealed. An ionic glass can close up around an ionised one, so charge +2 may reach lower forms, which would raise its levels. In two bulk cells of amorphous IGZO, anneals gained 0.5 to 0.9 eV, though much of that may have been the glass's own ageing."], "members": [{"member": "Mo: a vacancy of O, 4.2 Å into the amorphous HfO₂ from interface 1, monolayer MoS₂ under amorphous HfO₂ (at O129, which was bonded to three Hf), from the valence edge of monolayer MoS₂", "note": "In HSE06 these two charges are never the lowest together.", "HSE06": 2.74, "HISS": 2.93, "TASK": 2.75, "r²SCAN": 2.32}, {"member": "W: a vacancy of O, 4.2 Å into the amorphous HfO₂ from interface 1, monolayer WS₂ under amorphous HfO₂ (at O129, which was bonded to three Hf), from the valence edge of monolayer WS₂", "note": "In HSE06 these two charges are never the lowest together.", "HSE06": 2.3, "HISS": 2.46, "TASK": 2.39, "r²SCAN": 1.95}], "agreement": {"margin": 0.05, "HISS against HSE06": {"on_each_member's_sign": {"agree": 2, "disagree": 0}, "on_each_pair's_order": {"agree": 1, "disagree": 0}, "mean_difference": 0.175, "mean_absolute_difference_as_percent_of_the_mean_size": 6.9, "mean_absolute_difference_in_changes_between_members_as_percent_of_their_mean_size": 6.8}, "TASK against HSE06": {"on_each_member's_sign": {"agree": 2, "disagree": 0}, "on_each_pair's_order": {"agree": 1, "disagree": 0}, "mean_difference": 0.05, "mean_absolute_difference_as_percent_of_the_mean_size": 2.0, "mean_absolute_difference_in_changes_between_members_as_percent_of_their_mean_size": 18.2}, "r²SCAN against HSE06": {"on_each_member's_sign": {"agree": 2, "disagree": 0}, "on_each_pair's_order": {"agree": 1, "disagree": 0}, "mean_difference": -0.385, "mean_absolute_difference_as_percent_of_the_mean_size": 15.3, "mean_absolute_difference_in_changes_between_members_as_percent_of_their_mean_size": 15.9}}}, {"quantity": "the level +2/0, in eV over the valence edge that each member names", "methods_and_checks": ["Plane-wave PAW DFT, with waves that fade out about a cutoff of 510 eV and end at 561, the one k-point (¼, ¼, ¼) and 0.01 eV of Gaussian smearing. The meta-GGA r²SCAN and the screened hybrid HSE06 each relaxed all the atoms, at a fixed lattice. In this stack r²SCAN has rVV10 and HSE06 has D3(BJ), and the others have no dispersion. In the model that corrects for periodic images, the sheet has its bulk crystal's permittivities over one layer's spacing, and a further 0.6 Å of vacuum, with smoothed edges, parts it from the insulator on each side. That width was fitted to the far atoms' potentials in 58 charged states of such stacks with glasses, and in five with h-BN. Each cell is a periodic stack of 200 to 350 atoms or so, and a charge's images are corrected for in a model of layered dielectrics. Each charge has the lowest form that a search found near that site with the charge kept at the defect. Where a level lies outside the stack's gap, one of its charges is only metastable, and may lie several eV over a form that gives its carrier to the bands. A layer's band edges are calculated apart, in the same functional on a k-mesh, and lined up by the potential at its inner atoms. They are the bulk material's, and lack a thin layer's confinement, though a monolayer's are those of the lone sheet. A crystal's have r²SCAN's shift from spin–orbit coupling, which nothing else has, and a glass's lie in the tails of its bands. Against 10 measured levels of dangling bonds at Si and SiC under SiO₂, HSE06 was 0.58 eV off on average (28% of the gap). That failed our check, as it did no better between like cases than predicting no change. On Si its +1/0 levels were on average 0.31 eV too low (28%), and its 0/−1 levels 0.13 eV too high (12%). On SiC those of a C adatom over a second-layer C, which may not be the measured centre, were 2.01 eV too high (62%). Against 46 measured levels of main-group defects in bulk crystals, placed in the middle of such stacks' channels, HSE06 gave a value for 43, and was 0.13 eV off on average (7% of the gap). That missed our marks, but beat predicting no change between like cases. Against 24 measured levels of transition metals placed likewise, HSE06 was 0.18 eV off on average (13% of the gap). That passed our check. Against 9 measured levels in insulators, which are less surely assigned, HSE06 gave a value for 7, and was 0.54 eV off on average (8% of the insulator's calculated gap), mostly too low. That missed our marks, but beat predicting no change between like cases. Against 36 measured valence offsets at insulators, HSE06 was 0.73 eV off on average (36% of their size), mostly too low. That missed our marks, but beat predicting no change between like cases. HSE06's isotropic hyperfine couplings were a median of 22% from 9 measured ones. That missed our marks, but beat predicting no change between like cases. No vacancy was annealed. An ionic glass can close up around an ionised one, so charge +2 may reach lower forms, which would raise its levels. In two bulk cells of amorphous IGZO, anneals gained 0.5 to 0.9 eV, though much of that may have been the glass's own ageing."], "members": [{"member": "Mo: a vacancy of O, 4.2 Å into the amorphous HfO₂ from interface 1, monolayer MoS₂ under amorphous HfO₂ (at O129, which was bonded to three Hf), from the valence edge of monolayer MoS₂", "HSE06": 2.73, "HISS": 2.92, "TASK": 2.74, "r²SCAN": 2.33}, {"member": "W: a vacancy of O, 4.2 Å into the amorphous HfO₂ from interface 1, monolayer WS₂ under amorphous HfO₂ (at O129, which was bonded to three Hf), from the valence edge of monolayer WS₂", "HSE06": 2.29, "HISS": 2.46, "TASK": 2.42, "r²SCAN": 1.98}], "agreement": {"margin": 0.05, "HISS against HSE06": {"on_each_member's_sign": {"agree": 2, "disagree": 0}, "on_each_pair's_order": {"agree": 1, "disagree": 0}, "mean_difference": 0.18, "mean_absolute_difference_as_percent_of_the_mean_size": 7.2, "mean_absolute_difference_in_changes_between_members_as_percent_of_their_mean_size": 4.5}, "TASK against HSE06": {"on_each_member's_sign": {"agree": 2, "disagree": 0}, "on_each_pair's_order": {"agree": 1, "disagree": 0}, "mean_difference": 0.07, "mean_absolute_difference_as_percent_of_the_mean_size": 2.8, "mean_absolute_difference_in_changes_between_members_as_percent_of_their_mean_size": 27.3}, "r²SCAN against HSE06": {"on_each_member's_sign": {"agree": 2, "disagree": 0}, "on_each_pair's_order": {"agree": 1, "disagree": 0}, "mean_difference": -0.355, "mean_absolute_difference_as_percent_of_the_mean_size": 14.1, "mean_absolute_difference_in_changes_between_members_as_percent_of_their_mean_size": 20.5}}}, {"quantity": "the level +1/0, in eV over the valence edge that each member names", "methods_and_checks": ["Plane-wave PAW DFT, with waves that fade out about a cutoff of 510 eV and end at 561, the one k-point (¼, ¼, ¼) and 0.01 eV of Gaussian smearing. The meta-GGA r²SCAN and the screened hybrid HSE06 each relaxed all the atoms, at a fixed lattice. In this stack r²SCAN has rVV10 and HSE06 has D3(BJ), and the others have no dispersion. In the model that corrects for periodic images, the sheet has its bulk crystal's permittivities over one layer's spacing, and a further 0.6 Å of vacuum, with smoothed edges, parts it from the insulator on each side. That width was fitted to the far atoms' potentials in 58 charged states of such stacks with glasses, and in five with h-BN. Each cell is a periodic stack of 200 to 350 atoms or so, and a charge's images are corrected for in a model of layered dielectrics. Each charge has the lowest form that a search found near that site with the charge kept at the defect. Where a level lies outside the stack's gap, one of its charges is only metastable, and may lie several eV over a form that gives its carrier to the bands. A layer's band edges are calculated apart, in the same functional on a k-mesh, and lined up by the potential at its inner atoms. They are the bulk material's, and lack a thin layer's confinement, though a monolayer's are those of the lone sheet. A crystal's have r²SCAN's shift from spin–orbit coupling, which nothing else has, and a glass's lie in the tails of its bands. Against 10 measured levels of dangling bonds at Si and SiC under SiO₂, HSE06 was 0.58 eV off on average (28% of the gap). That failed our check, as it did no better between like cases than predicting no change. On Si its +1/0 levels were on average 0.31 eV too low (28%), and its 0/−1 levels 0.13 eV too high (12%). On SiC those of a C adatom over a second-layer C, which may not be the measured centre, were 2.01 eV too high (62%). Against 46 measured levels of main-group defects in bulk crystals, placed in the middle of such stacks' channels, HSE06 gave a value for 43, and was 0.13 eV off on average (7% of the gap). That missed our marks, but beat predicting no change between like cases. Against 24 measured levels of transition metals placed likewise, HSE06 was 0.18 eV off on average (13% of the gap). That passed our check. Against 9 measured levels in insulators, which are less surely assigned, HSE06 gave a value for 7, and was 0.54 eV off on average (8% of the insulator's calculated gap), mostly too low. That missed our marks, but beat predicting no change between like cases. Against 36 measured valence offsets at insulators, HSE06 was 0.73 eV off on average (36% of their size), mostly too low. That missed our marks, but beat predicting no change between like cases. HSE06's isotropic hyperfine couplings were a median of 22% from 9 measured ones. That missed our marks, but beat predicting no change between like cases. No vacancy was annealed. An ionic glass can close up around an ionised one, so charge +2 may reach lower forms, which would raise its levels. In two bulk cells of amorphous IGZO, anneals gained 0.5 to 0.9 eV, though much of that may have been the glass's own ageing."], "members": [{"member": "Mo: a vacancy of O, 4.2 Å into the amorphous HfO₂ from interface 1, monolayer MoS₂ under amorphous HfO₂ (at O129, which was bonded to three Hf), from the valence edge of monolayer MoS₂", "note": "In HSE06 these two charges are never the lowest together.", "HSE06": 2.71, "HISS": 2.91, "TASK": 2.72, "r²SCAN": 2.34}, {"member": "W: a vacancy of O, 4.2 Å into the amorphous HfO₂ from interface 1, monolayer WS₂ under amorphous HfO₂ (at O129, which was bonded to three Hf), from the valence edge of monolayer WS₂", "note": "In HSE06 these two charges are never the lowest together.", "HSE06": 2.28, "HISS": 2.45, "TASK": 2.45, "r²SCAN": 2.02}], "agreement": {"margin": 0.05, "HISS against HSE06": {"on_each_member's_sign": {"agree": 2, "disagree": 0}, "on_each_pair's_order": {"agree": 1, "disagree": 0}, "mean_difference": 0.185, "mean_absolute_difference_as_percent_of_the_mean_size": 7.4, "mean_absolute_difference_in_changes_between_members_as_percent_of_their_mean_size": 7.0}, "TASK against HSE06": {"on_each_member's_sign": {"agree": 2, "disagree": 0}, "on_each_pair's_order": {"agree": 1, "disagree": 0}, "mean_difference": 0.09, "mean_absolute_difference_as_percent_of_the_mean_size": 3.6, "mean_absolute_difference_in_changes_between_members_as_percent_of_their_mean_size": 37.2}, "r²SCAN against HSE06": {"on_each_member's_sign": {"agree": 2, "disagree": 0}, "on_each_pair's_order": {"agree": 1, "disagree": 0}, "mean_difference": -0.315, "mean_absolute_difference_as_percent_of_the_mean_size": 12.6, "mean_absolute_difference_in_changes_between_members_as_percent_of_their_mean_size": 25.6}}}, {"quantity": "the formation energy of charge +2, in eV, with atoms exchanged with their elements and the Fermi level at the valence edge that each member names", "methods_and_checks": ["Plane-wave PAW DFT, with waves that fade out about a cutoff of 510 eV and end at 561, the one k-point (¼, ¼, ¼) and 0.01 eV of Gaussian smearing. The meta-GGA r²SCAN and the screened hybrid HSE06 each relaxed all the atoms, at a fixed lattice. In this stack r²SCAN has rVV10 and HSE06 has D3(BJ), and the others have no dispersion. In the model that corrects for periodic images, the sheet has its bulk crystal's permittivities over one layer's spacing, and a further 0.6 Å of vacuum, with smoothed edges, parts it from the insulator on each side. That width was fitted to the far atoms' potentials in 58 charged states of such stacks with glasses, and in five with h-BN. Each cell is a periodic stack of 200 to 350 atoms or so, and a charge's images are corrected for in a model of layered dielectrics. Each charge has the lowest form that a search found near that site with the charge kept at the defect. Where a level lies outside the stack's gap, one of its charges is only metastable, and may lie several eV over a form that gives its carrier to the bands. A layer's band edges are calculated apart, in the same functional on a k-mesh, and lined up by the potential at its inner atoms. They are the bulk material's, and lack a thin layer's confinement, though a monolayer's are those of the lone sheet. A crystal's have r²SCAN's shift from spin–orbit coupling, which nothing else has, and a glass's lie in the tails of its bands. Against 10 measured levels of dangling bonds at Si and SiC under SiO₂, HSE06 was 0.58 eV off on average (28% of the gap). That failed our check, as it did no better between like cases than predicting no change. On Si its +1/0 levels were on average 0.31 eV too low (28%), and its 0/−1 levels 0.13 eV too high (12%). On SiC those of a C adatom over a second-layer C, which may not be the measured centre, were 2.01 eV too high (62%). Against 46 measured levels of main-group defects in bulk crystals, placed in the middle of such stacks' channels, HSE06 gave a value for 43, and was 0.13 eV off on average (7% of the gap). That missed our marks, but beat predicting no change between like cases. Against 24 measured levels of transition metals placed likewise, HSE06 was 0.18 eV off on average (13% of the gap). That passed our check. Against 9 measured levels in insulators, which are less surely assigned, HSE06 gave a value for 7, and was 0.54 eV off on average (8% of the insulator's calculated gap), mostly too low. That missed our marks, but beat predicting no change between like cases. Against 36 measured valence offsets at insulators, HSE06 was 0.73 eV off on average (36% of their size), mostly too low. That missed our marks, but beat predicting no change between like cases. HSE06's isotropic hyperfine couplings were a median of 22% from 9 measured ones. That missed our marks, but beat predicting no change between like cases. No vacancy was annealed. An ionic glass can close up around an ionised one, so charge +2 may reach lower forms, which would raise its levels. In two bulk cells of amorphous IGZO, anneals gained 0.5 to 0.9 eV, though much of that may have been the glass's own ageing."], "members": [{"member": "Mo: a vacancy of O, 4.2 Å into the amorphous HfO₂ from interface 1, monolayer MoS₂ under amorphous HfO₂ (at O129, which was bonded to three Hf), from the valence edge of monolayer MoS₂", "HSE06": 0.76, "HISS": 0.57, "r²SCAN": 1.7}, {"member": "W: a vacancy of O, 4.2 Å into the amorphous HfO₂ from interface 1, monolayer WS₂ under amorphous HfO₂ (at O129, which was bonded to three Hf), from the valence edge of monolayer WS₂", "HSE06": 1.64, "HISS": 1.48, "r²SCAN": 2.44}], "agreement": {"margin": 0.05, "all methods": {"on_each_member's_sign": {"agree": 2, "disagree": 0}, "on_each_pair's_order": {"agree": 1, "disagree": 0}}, "HISS against HSE06": {"on_each_member's_sign": {"agree": 2, "disagree": 0}, "on_each_pair's_order": {"agree": 1, "disagree": 0}, "mean_difference": -0.175, "mean_absolute_difference_as_percent_of_the_mean_size": 14.6, "mean_absolute_difference_in_changes_between_members_as_percent_of_their_mean_size": 3.4}, "r²SCAN against HSE06": {"on_each_member's_sign": {"agree": 2, "disagree": 0}, "on_each_pair's_order": {"agree": 1, "disagree": 0}, "mean_difference": 0.87, "mean_absolute_difference_as_percent_of_the_mean_size": 72.5, "mean_absolute_difference_in_changes_between_members_as_percent_of_their_mean_size": 15.9}}}, {"quantity": "the formation energy of charge +1, in eV, with atoms exchanged with their elements and the Fermi level at the valence edge that each member names", "methods_and_checks": ["Plane-wave PAW DFT, with waves that fade out about a cutoff of 510 eV and end at 561, the one k-point (¼, ¼, ¼) and 0.01 eV of Gaussian smearing. The meta-GGA r²SCAN and the screened hybrid HSE06 each relaxed all the atoms, at a fixed lattice. In this stack r²SCAN has rVV10 and HSE06 has D3(BJ), and the others have no dispersion. In the model that corrects for periodic images, the sheet has its bulk crystal's permittivities over one layer's spacing, and a further 0.6 Å of vacuum, with smoothed edges, parts it from the insulator on each side. That width was fitted to the far atoms' potentials in 58 charged states of such stacks with glasses, and in five with h-BN. Each cell is a periodic stack of 200 to 350 atoms or so, and a charge's images are corrected for in a model of layered dielectrics. Each charge has the lowest form that a search found near that site with the charge kept at the defect. Where a level lies outside the stack's gap, one of its charges is only metastable, and may lie several eV over a form that gives its carrier to the bands. A layer's band edges are calculated apart, in the same functional on a k-mesh, and lined up by the potential at its inner atoms. They are the bulk material's, and lack a thin layer's confinement, though a monolayer's are those of the lone sheet. A crystal's have r²SCAN's shift from spin–orbit coupling, which nothing else has, and a glass's lie in the tails of its bands. Against 10 measured levels of dangling bonds at Si and SiC under SiO₂, HSE06 was 0.58 eV off on average (28% of the gap). That failed our check, as it did no better between like cases than predicting no change. On Si its +1/0 levels were on average 0.31 eV too low (28%), and its 0/−1 levels 0.13 eV too high (12%). On SiC those of a C adatom over a second-layer C, which may not be the measured centre, were 2.01 eV too high (62%). Against 46 measured levels of main-group defects in bulk crystals, placed in the middle of such stacks' channels, HSE06 gave a value for 43, and was 0.13 eV off on average (7% of the gap). That missed our marks, but beat predicting no change between like cases. Against 24 measured levels of transition metals placed likewise, HSE06 was 0.18 eV off on average (13% of the gap). That passed our check. Against 9 measured levels in insulators, which are less surely assigned, HSE06 gave a value for 7, and was 0.54 eV off on average (8% of the insulator's calculated gap), mostly too low. That missed our marks, but beat predicting no change between like cases. Against 36 measured valence offsets at insulators, HSE06 was 0.73 eV off on average (36% of their size), mostly too low. That missed our marks, but beat predicting no change between like cases. HSE06's isotropic hyperfine couplings were a median of 22% from 9 measured ones. That missed our marks, but beat predicting no change between like cases. No vacancy was annealed. An ionic glass can close up around an ionised one, so charge +2 may reach lower forms, which would raise its levels. In two bulk cells of amorphous IGZO, anneals gained 0.5 to 0.9 eV, though much of that may have been the glass's own ageing."], "members": [{"member": "Mo: a vacancy of O, 4.2 Å into the amorphous HfO₂ from interface 1, monolayer MoS₂ under amorphous HfO₂ (at O129, which was bonded to three Hf), from the valence edge of monolayer MoS₂", "HSE06": 3.5, "HISS": 3.49, "r²SCAN": 4.02}, {"member": "W: a vacancy of O, 4.2 Å into the amorphous HfO₂ from interface 1, monolayer WS₂ under amorphous HfO₂ (at O129, which was bonded to three Hf), from the valence edge of monolayer WS₂", "HSE06": 3.94, "HISS": 3.95, "r²SCAN": 4.39}], "agreement": {"margin": 0.05, "all methods": {"on_each_member's_sign": {"agree": 2, "disagree": 0}, "on_each_pair's_order": {"agree": 1, "disagree": 0}}, "HISS against HSE06": {"on_each_member's_sign": {"agree": 2, "disagree": 0}, "on_each_pair's_order": {"agree": 1, "disagree": 0}, "mean_difference": 0.0, "mean_absolute_difference_as_percent_of_the_mean_size": 0.3, "mean_absolute_difference_in_changes_between_members_as_percent_of_their_mean_size": 4.5}, "r²SCAN against HSE06": {"on_each_member's_sign": {"agree": 2, "disagree": 0}, "on_each_pair's_order": {"agree": 1, "disagree": 0}, "mean_difference": 0.485, "mean_absolute_difference_as_percent_of_the_mean_size": 13.0, "mean_absolute_difference_in_changes_between_members_as_percent_of_their_mean_size": 15.9}}}, {"quantity": "the formation energy of charge 0, in eV, with atoms exchanged with their elements", "methods_and_checks": ["Plane-wave PAW DFT, with waves that fade out about a cutoff of 510 eV and end at 561, the one k-point (¼, ¼, ¼) and 0.01 eV of Gaussian smearing. The meta-GGA r²SCAN and the screened hybrid HSE06 each relaxed all the atoms, at a fixed lattice. In this stack r²SCAN has rVV10 and HSE06 has D3(BJ), and the others have no dispersion. In the model that corrects for periodic images, the sheet has its bulk crystal's permittivities over one layer's spacing, and a further 0.6 Å of vacuum, with smoothed edges, parts it from the insulator on each side. That width was fitted to the far atoms' potentials in 58 charged states of such stacks with glasses, and in five with h-BN. Each cell is a periodic stack of 200 to 350 atoms or so, and a charge's images are corrected for in a model of layered dielectrics. Each charge has the lowest form that a search found near that site with the charge kept at the defect. Where a level lies outside the stack's gap, one of its charges is only metastable, and may lie several eV over a form that gives its carrier to the bands. A layer's band edges are calculated apart, in the same functional on a k-mesh, and lined up by the potential at its inner atoms. They are the bulk material's, and lack a thin layer's confinement, though a monolayer's are those of the lone sheet. A crystal's have r²SCAN's shift from spin–orbit coupling, which nothing else has, and a glass's lie in the tails of its bands. Against 10 measured levels of dangling bonds at Si and SiC under SiO₂, HSE06 was 0.58 eV off on average (28% of the gap). That failed our check, as it did no better between like cases than predicting no change. On Si its +1/0 levels were on average 0.31 eV too low (28%), and its 0/−1 levels 0.13 eV too high (12%). On SiC those of a C adatom over a second-layer C, which may not be the measured centre, were 2.01 eV too high (62%). Against 46 measured levels of main-group defects in bulk crystals, placed in the middle of such stacks' channels, HSE06 gave a value for 43, and was 0.13 eV off on average (7% of the gap). That missed our marks, but beat predicting no change between like cases. Against 24 measured levels of transition metals placed likewise, HSE06 was 0.18 eV off on average (13% of the gap). That passed our check. Against 9 measured levels in insulators, which are less surely assigned, HSE06 gave a value for 7, and was 0.54 eV off on average (8% of the insulator's calculated gap), mostly too low. That missed our marks, but beat predicting no change between like cases. Against 36 measured valence offsets at insulators, HSE06 was 0.73 eV off on average (36% of their size), mostly too low. That missed our marks, but beat predicting no change between like cases. HSE06's isotropic hyperfine couplings were a median of 22% from 9 measured ones. That missed our marks, but beat predicting no change between like cases. No vacancy was annealed. An ionic glass can close up around an ionised one, so charge +2 may reach lower forms, which would raise its levels. In two bulk cells of amorphous IGZO, anneals gained 0.5 to 0.9 eV, though much of that may have been the glass's own ageing."], "members": [{"member": "Mo: a vacancy of O, 4.2 Å into the amorphous HfO₂ from interface 1, monolayer MoS₂ under amorphous HfO₂ (at O129, which was bonded to three Hf), from the valence edge of monolayer MoS₂", "HSE06": 6.21, "HISS": 6.4, "r²SCAN": 6.36}, {"member": "W: a vacancy of O, 4.2 Å into the amorphous HfO₂ from interface 1, monolayer WS₂ under amorphous HfO₂ (at O129, which was bonded to three Hf), from the valence edge of monolayer WS₂", "HSE06": 6.21, "HISS": 6.4, "r²SCAN": 6.4}], "agreement": {"margin": 0.05, "all methods": {"on_each_member's_sign": {"agree": 2, "disagree": 0}, "on_each_pair's_order": {"agree": 0, "disagree": 0, "too_close_to_tell": 1}}, "HISS against HSE06": {"on_each_member's_sign": {"agree": 2, "disagree": 0}, "on_each_pair's_order": {"agree": 0, "disagree": 0, "too_close_to_tell": 1}, "mean_difference": 0.19, "mean_absolute_difference_as_percent_of_the_mean_size": 3.1, "mean_absolute_difference_in_changes_between_members_as_percent_of_their_mean_size": null}, "r²SCAN against HSE06": {"on_each_member's_sign": {"agree": 2, "disagree": 0}, "on_each_pair's_order": {"agree": 0, "disagree": 0, "too_close_to_tell": 1}, "mean_difference": 0.17, "mean_absolute_difference_as_percent_of_the_mean_size": 2.7, "mean_absolute_difference_in_changes_between_members_as_percent_of_their_mean_size": null}}}]}